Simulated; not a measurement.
{"formula": "Ac2SiI2", "space_group": "R-3m", "property": "effective masses", "method": {"name": "r²SCAN+rVV10 without spin–orbit coupling or phonons, as the bare bands' conductivity masses, averaged over each edge's carriers at 300 K", "program": "The DFT code and BoltzTraP2 26.3.1", "known_error": "In our tests against HSE06 with spin–orbit coupling, r²SCAN's mean masses were 8% off for the electrons of 12 semiconductors and 13% off for the holes of nine, which were mostly too light."}, "notes": ["A carrier's mass is the harmonic mean over directions.", "The distance to the next band is the least at one k-point, among the states within 0.1 eV of the edge.", "Spin–orbit coupling on its heavy atoms can change the masses markedly.", "Values are capped at 50 mₑ. A heavier mass is only rough, and the interpolation's noise can make it far too light.", "Coordinates of k are in the reciprocal axes of the conventional cell."], "caution": "The crystal's structure or ground state is in some doubt; see the notes after the results.", "structure": {"cell": {"a": 4.644, "c": 33.037}, "sites": [["Ac", "6c", 0, 0, 0.3856], ["Si", "3a", 0, 0, 0], ["I", "6c", 0, 0, 0.2168]], "relaxed_in": "r²SCAN+rVV10", "starting_structure": "a calculated one from the Alexandria database"}, "values": {"electron_mass_mₑ": 0.46, "electron_masses_by_direction_mₑ": {"in the ab plane": 0.31, "along c": "over 50"}, "electron_density_of_states_mass_mₑ": 2.6, "effective_density_of_conduction_states_at_300_K_per_cm3": 1e+20, "conduction_bottom_at": "zone-boundary point k = (0, 0.5, 1)", "distance_to_the_next_conduction_band_eV": 1.97, "hole_mass_mₑ": 0.9, "hole_masses_by_direction_mₑ": {"in the ab plane": 0.61, "along c": 21}, "hole_density_of_states_mass_mₑ": 4.5, "effective_density_of_valence_states_at_300_K_per_cm3": 2.4e+20, "valence_top_at": "zone-boundary point k = (0.5, 0, 0.5)", "distance_to_the_next_valence_band_eV": 0.0}, "ground_state": {"method": "r²SCAN+rVV10", "program": "dft", "energy_above_hull_meV_per_atom": 0, "magnetic_order": "none"}, "notes_on_the_results": {"notes": ["The conduction band comes within 0.02 eV of its bottom at the zone-boundary point k = (0.5, 0, 0.5) too.", "Electrons, whose edge lies at the zone-boundary point k = (0, 0.5, 1): 0.31 mₑ in the ab plane and 240 along c, with a harmonic mean of 0.46. Their band comes within 0.02 eV of that edge at the zone-boundary point k = (0.5, 0, 0.5), where the gap counts as direct. Their density-of-states mass, with all bands and valleys, is 2.60 mₑ. At the edge's own wavevector, the next band lies 2.35 eV higher. Among the states within 0.1 eV of the edge, that vertical distance falls to about 1.97 eV.", "The remaining notes are on the crystal's structure and ground state.", "The crystal's relaxation moved far from the starting structure.", "The crystal's relaxation began in space group C2/m with 5 atoms in the primitive cell, and ended within 0.03 Å of the higher symmetry of space group R-3m.", "At its size, the gap in r²SCAN+rVV10 is typically 20 to 40% too narrow, by our tests, and can be under half the real one."]}, "run_times": {"this_property": ["r²SCAN+rVV10 single point with band energies (5 atoms, 120 k-points, bands at 86 k-points): 30 s on 4 vCPUs (AMD EPYC).", "r²SCAN+rVV10 single point with band energies, 4 runs (5 atoms, 120 k-points): from 17 s (bands at 262 k-points) to 24 s (bands at 320 k-points) on 16 vCPUs (AMD EPYC), summing to 82 s.", "BoltzTraP2, band interpolation and Boltzmann transport (5 atoms, 3 bands, 597 irreducible k-points): 8 s on 4 vCPUs (AMD EPYC).", "Together these used 24 vCPU-minutes."]}}